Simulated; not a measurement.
{"formula": "CaY2S4", "space_group": "Pnma", "property": "point defect", "of": {"defect": "Tb on Ca's site"}, "method": {"name": "HSE06 supercell at one k-point, with the atoms held where r²SCAN left them after a search in PBEsol, and corrected for its size, with the 4f electrons of Tb held in the core, as many as Tb³⁺ has", "program": "VASP 6.6.1, with our DFT code for the band gap and the permittivities, and pydefect 0.10.1 for the correction", "known_error": "This sort of defect wasn't checked systematically, but donors' levels deeper than 0.1 eV were 0.3 eV from measured ones on average, and anion vacancies' 0.5 eV; any level at which the 4f shell of Tb gains or loses an electron is missing, and so is any charge that needs one."}, "notes": ["Charges from +1 to −1 were calculated, in a supercell of 84 atoms whose images lie 11.7 Å apart. There, at one mean-value k-point, away from Γ, VASP relaxed ten defect structures with PBEsol, and then, with r²SCAN, the best at each charge that the defect held. A relaxation stops, often at its first step in the second functional, once it is predicted to gain under 4 meV more in the first or 8 meV in the second, and that gain is counted. One that runs out of steps may have up to 50 meV left. The size correction (after Kumagai and Oba) uses a static permittivity of 14.3 to 15.5 by axis.", "Only the nearest neighbours are listed, so longer bonds may be left out.", "The remaining notes are on the crystal's structure and ground state.", "The gap in r²SCAN is typically 20 to 30% too narrow, by our tests."], "caution": "Some of these results are doubtful; see the notes after them.", "structure": {"cell": {"a": 12.997, "b": 3.898, "c": 13.133}, "sites": [["Ca", "4c", 0.1298, 0.25, 0.0819], ["Y", "4c", 0.3541, 0.25, 0.2967], ["Y", "4c", 0.3917, 0.25, 0.9168], ["S", "4c", 0.0288, 0.25, 0.8824], ["S", "4c", 0.2442, 0.25, 0.4744], ["S", "4c", 0.2821, 0.25, 0.737], ["S", "4c", 0.4672, 0.25, 0.1173]], "relaxed_in": "r²SCAN", "starting_structure": "a calculated one from the Materials Project"}, "values": {"host_band_gap_eV": 2.47, "stable_charges": [1, 0], "further_charges_may_be_stable": true, "transition_levels": [{"charges": "+1/0", "above_valence_band_eV": 2.43, "below_conduction_band_eV": 0.03, "kind": "shallow donor"}]}, "ground_state": {"method": "r²SCAN", "program": "our DFT code", "energy_above_hull_meV_per_atom": 0, "magnetic_order": "none"}, "notes_on_the_results": {"notes": ["VASP then ran HSE06 on two of the defect's structures and on the perfect cell, with the atoms held. Those are the states that were stable in r²SCAN or might become so, and the hybrid hasn't tested any other charge. The valence-band top is the perfect cell's highest level, moved by r²SCAN's step from its k-point to the true top, and the gap of 2.5 eV is HSE06's by our DFT code.", "As the Fermi level rises through the gap, the defect's charge goes from +1 to 0. (+1/0) is shallow: no deeper state of its electron was found, and a hydrogen-like model with a calculated band mass of 0.51 free-electron masses binds it by roughly 0.032 eV. No negative state was found to be stable in the gap.", "Counting from the valence-band top, the study from r²SCAN's energies, in the same gap, has (+1/0) shallow, about 0.032 eV from the conduction-band bottom by a hydrogen-like model.", "At a charge of +1, it has 7 S at 2.81 to 2.94 Å, where Ca had 7 S at 2.88 to 3.04 Å.", "The 4f electrons of Tb are held in the core, so any band edge, level or trapping that they would bring is left out. At a charge of −1 the extra electrons spread widely from each of the search's usual starting structures that settled in PBEsol, whose conduction band lies too low. So four distorted starting structures were relaxed again at a k-point where that band lies 0.66 eV higher. None gave a settled structure with those electrons localised in the gap. A DX centre isn't ruled out.", "A shallow level's depth isn't the hybrid's own, since the model takes its mass and permittivity from the study in r²SCAN. HSE06 often makes so wide a gap too narrow, by a few tenths of an eV or, in the widest, by over 2 eV, so levels may lie further from one edge or both than is given, and one just inside the true gap may be missed.", "The remaining notes are on the crystal's structure and ground state.", "Learned potentials relaxed some other structures of this formula and put them higher, and DFT didn't calculate them, so one may still be lower."]}, "run_times": {"this_property": ["Our DFT code, r²SCAN single point (28 atoms, 20 k-points): 20 s on 4 vCPUs (AMD EPYC).", "Our DFT code, HSE06 single point (28 atoms, 24 k-points): 3.9 min on 32 vCPUs (AMD EPYC).", "Our DFT code, r²SCAN single point with band energies (28 atoms, 32 k-points, bands at 4 k-points): 10 s on 16 vCPUs (AMD EPYC).", "Our DFT code, r²SCAN DFPT Γ-point phonons, permittivity and Born charges with their ground state (28 atoms, 24 k-points, further k-points of its own for the field's response): 3.6 min on 16 vCPUs (AMD EPYC).", "pydefect, finite-size charge corrections, 11 runs: 2 to 3 s each on 4 vCPUs (AMD EPYC), summing to 24 s.", "Its runs, timed or not, include those on the perfect crystal, and the semilocal search for the defect's structures."]}}